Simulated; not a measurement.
{"formula": "SrLa2InO", "space_group": "P4/mmm", "property": "plasma frequency and Fermi velocity", "method": {"name": "r²SCAN+rVV10", "program": "The DFT code and BoltzTraP2 26.3.1", "known_error": "In our tests on 28 metals, its plasma frequencies missed the measured ones by 13% in the median and were mostly too high, most of all in the magnets Fe and FeSn, at 1.7 and 2.6 times the measured."}, "notes": ["BoltzTraP2 interpolated the bands from 150 irreducible k-points. The sums over the Fermi surface are at 300 K, without spin–orbit coupling. The plasma frequency is Drude's, unscreened. All electrons are taken to have one mean free path λ, which isn't calculated. Correlations that make electrons heavier are left out."], "values": {"plasma_frequency_eV": 2.93, "rms_fermi_velocity_1e5_m_per_s": 4.49, "resistivity_times_mean_free_path_1e-16_ohm_m2": 26.6, "lowest_plasma_frequency_eV": 2.42, "highest_plasma_frequency_eV": 3.15, "resistivity_times_mean_free_path_along_best_axis_1e-16_ohm_m2": 23.7, "resistivity_times_mean_free_path_along_worst_axis_1e-16_ohm_m2": 35.4}, "structure": {"cell": {"a": 5.072, "c": 5.122}, "sites": [["Sr", "1a", 0, 0, 0], ["La", "2e", 0, 0.5, 0.5], ["In", "1c", 0.5, 0.5, 0], ["O", "1b", 0, 0, 0.5]], "relaxed_in": "r²SCAN+rVV10", "starting_structure": "a calculated one from the Alexandria database"}, "ground_state": {"method": "r²SCAN+rVV10", "program": "dft", "energy_above_hull_meV_per_atom": 20, "magnetic_order": "none"}, "notes_on_the_results": {"notes": ["The plasma frequency is 3.15 eV in the ab plane and 2.42 along c, with a root mean square of 2.93. On their own k-mesh, these sums have 0.43 states per eV and atom at the Fermi level.", "The resistivity times λ is 23.7 × 10⁻¹⁶ Ω m² in the ab plane and 35.4 along c, with a harmonic mean of 26.6."]}, "run_times": {"this_property": ["r²SCAN+rVV10 single point with band energies, 2 runs (5 atoms, 320 k-points): 11 s (bands at 70 k-points) and 11 s (bands at 150 k-points) on 4 vCPUs (AMD EPYC).", "r²SCAN+rVV10 single point with band energies (5 atoms, 320 k-points, bands at 320 k-points): 6 s on 16 vCPUs (AMD EPYC).", "BoltzTraP2, band interpolation and Boltzmann transport, 2 runs (5 atoms): 3 s (5 bands, 70 irreducible k-points) and 3 s (6 bands, 150 irreducible k-points) on 4 vCPUs (AMD EPYC).", "Together these used 3.5 vCPU-minutes."]}}